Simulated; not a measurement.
{"series": "A molecule parts over two of the surface's atoms (the proton's relay: H₂O; the surface: aminated monoclinic HfO₂(001), with 3.8 bridging NH₂ and 3.8 bridging OH per nm²; the atoms to which its halves are drawn: Hf and OH)", "what_changes": "the etchant", "about": "These values are gathered from the members' own records, and the series may have further members that aren't given here. A pair of members is compared in the methods that have both. The methods disagree on it if two put it in opposite orders, each by more than any stated margin, and it's otherwise too close to tell if one is within that margin. Signs are counted likewise. A percentage is null where the mean size is within the margin. Agreement between methods doesn't show that they're right.", "quantities": [{"quantity": "the adsorption energy, in eV", "methods_and_checks": ["Plane-wave PAW DFT on slabs in the DFT code, with no zero-point terms. A learned potential proposed the structures, r²SCAN+rVV10 converged them, and any other method is a single point on those. This sort of step hasn't been checked against measurements. Where 17 saddles from the same search were set against experiments, mostly for small molecules on silicon and metals, r²SCAN+rVV10's energy from the gas was off by 0.38 eV on average (70% of their mean size), and too low in 16. RPBE has no dispersion term, so can put a state that dispersion binds, as it does a large adsorbed molecule, far too high. The methods' agreement is therefore also counted without it."], "members": [{"member": "HCl", "note": "Its own record lists a doubt.", "r²SCAN+rVV10": -1.2, "HSE06-D3(BJ)": -1.12, "rev-vdW-DF2": -1.0, "RPBE": -0.11, "ωB97M-V": -1.14}, {"member": "HF", "note": "Its own record lists a doubt.", "r²SCAN+rVV10": -1.32, "HSE06-D3(BJ)": -1.17, "rev-vdW-DF2": -1.1, "RPBE": -0.29, "ωB97M-V": -1.24}], "agreement": {"margin": 0.03, "all methods but RPBE": {"on_each_member's_sign": {"agree": 2, "disagree": 0}, "on_each_pair's_order": {"agree": 1, "disagree": 0}}, "all methods": {"on_each_member's_sign": {"agree": 2, "disagree": 0}, "on_each_pair's_order": {"agree": 1, "disagree": 0}}, "HSE06-D3(BJ) against r²SCAN+rVV10": {"on_each_member's_sign": {"agree": 2, "disagree": 0}, "on_each_pair's_order": {"agree": 1, "disagree": 0}, "mean_difference": 0.115, "mean_absolute_difference_as_percent_of_the_mean_size": 9.1, "mean_absolute_difference_in_changes_between_members_as_percent_of_their_mean_size": 58.3}, "rev-vdW-DF2 against r²SCAN+rVV10": {"on_each_member's_sign": {"agree": 2, "disagree": 0}, "on_each_pair's_order": {"agree": 1, "disagree": 0}, "mean_difference": 0.21, "mean_absolute_difference_as_percent_of_the_mean_size": 16.7, "mean_absolute_difference_in_changes_between_members_as_percent_of_their_mean_size": 16.7}, "ωB97M-V against r²SCAN+rVV10": {"on_each_member's_sign": {"agree": 2, "disagree": 0}, "on_each_pair's_order": {"agree": 1, "disagree": 0}, "mean_difference": 0.07, "mean_absolute_difference_as_percent_of_the_mean_size": 5.6, "mean_absolute_difference_in_changes_between_members_as_percent_of_their_mean_size": 16.7}, "RPBE against r²SCAN+rVV10": {"on_each_member's_sign": {"agree": 2, "disagree": 0}, "on_each_pair's_order": {"agree": 1, "disagree": 0}, "mean_difference": 1.06, "mean_absolute_difference_as_percent_of_the_mean_size": 84.1, "mean_absolute_difference_in_changes_between_members_as_percent_of_their_mean_size": 50.0}}}, {"quantity": "the reaction energy, in eV", "methods_and_checks": ["Plane-wave PAW DFT on slabs in the DFT code, with no zero-point terms. A learned potential proposed the structures, r²SCAN+rVV10 converged them, and any other method is a single point on those. This sort of step hasn't been checked against measurements. Where 17 saddles from the same search were set against experiments, mostly for small molecules on silicon and metals, r²SCAN+rVV10's energy from the gas was off by 0.38 eV on average (70% of their mean size), and too low in 16. RPBE has no dispersion term, so can put a state that dispersion binds, as it does a large adsorbed molecule, far too high. The methods' agreement is therefore also counted without it."], "members": [{"member": "HCl", "note": "Its own record lists a doubt. It's to the lowest product found, which is at another bond or site than the path. The path's own is +0.80 eV in r²SCAN+rVV10. r²SCAN+rVV10 chose that product, and in RPBE the record's other one is lower.", "r²SCAN+rVV10": 0.69, "HSE06-D3(BJ)": 0.53, "rev-vdW-DF2": 0.7, "RPBE": 0.76, "ωB97M-V": 0.72}, {"member": "HF", "note": "Its own record lists a doubt.", "r²SCAN+rVV10": -0.32, "HSE06-D3(BJ)": -0.25, "rev-vdW-DF2": -0.28, "RPBE": -0.5, "ωB97M-V": -0.29}], "agreement": {"margin": 0.03, "all methods but RPBE": {"on_each_member's_sign": {"agree": 2, "disagree": 0}, "on_each_pair's_order": {"agree": 1, "disagree": 0}}, "all methods": {"on_each_member's_sign": {"agree": 2, "disagree": 0}, "on_each_pair's_order": {"agree": 1, "disagree": 0}}, "HSE06-D3(BJ) against r²SCAN+rVV10": {"on_each_member's_sign": {"agree": 2, "disagree": 0}, "on_each_pair's_order": {"agree": 1, "disagree": 0}, "mean_difference": -0.045, "mean_absolute_difference_as_percent_of_the_mean_size": 22.8, "mean_absolute_difference_in_changes_between_members_as_percent_of_their_mean_size": 22.8}, "rev-vdW-DF2 against r²SCAN+rVV10": {"on_each_member's_sign": {"agree": 2, "disagree": 0}, "on_each_pair's_order": {"agree": 1, "disagree": 0}, "mean_difference": 0.025, "mean_absolute_difference_as_percent_of_the_mean_size": 5.0, "mean_absolute_difference_in_changes_between_members_as_percent_of_their_mean_size": 3.0}, "ωB97M-V against r²SCAN+rVV10": {"on_each_member's_sign": {"agree": 2, "disagree": 0}, "on_each_pair's_order": {"agree": 1, "disagree": 0}, "mean_difference": 0.03, "mean_absolute_difference_as_percent_of_the_mean_size": 5.9, "mean_absolute_difference_in_changes_between_members_as_percent_of_their_mean_size": 0.0}, "RPBE against r²SCAN+rVV10": {"on_each_member's_sign": {"agree": 2, "disagree": 0}, "on_each_pair's_order": {"agree": 1, "disagree": 0}, "mean_difference": -0.055, "mean_absolute_difference_as_percent_of_the_mean_size": 24.8, "mean_absolute_difference_in_changes_between_members_as_percent_of_their_mean_size": 24.8}}}]}